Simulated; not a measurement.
{"formula": "MgVB4", "space_group": "P6/mmm", "property": "magnetic moments under pressure", "method": {"name": "r²SCAN, from cells of slightly less and more volume with the shape and atoms relaxed, at 0 K", "program": "dft", "known_error": "In our tests of r²SCAN on three strongly magnetic metals, the net moment's fall with pressure was within 12% of the measured one in two of them, but three times too small in YFe₂, and in 29 crystals whose d ln m/d ln V was 1 or more, another meta-GGA found no magnetic order in half, and typically differed by a factor of two in the rest."}, "notes": ["The remaining notes are on the crystal's structure and ground state.", "A non-collinear magnetic order, of which none was calculated, may be lower.", "r²SCAN can give a metal moments that are too large, or that the real one lacks, and can choose the wrong order."], "values": {"log_moment_slope_with_log_volume": 2.6, "hydrostatic_bulk_modulus_GPa": 188}, "structure": {"cell": {"a": 2.994, "c": 6.737}, "sites": [["Mg", "1a", 0, 0, 0], ["V", "1b", 0, 0, 0.5], ["B", "4h", "1/3", "2/3", 0.2694]], "relaxed_in": "r²SCAN", "starting_structure": "a calculated one, made by putting other elements into a structure from the Materials Project or the Crystallography Open Database and relaxing it with the learned potential PET-OMat"}, "ground_state": {"method": "r²SCAN", "program": "dft", "energy_above_hull_meV_per_atom": 14, "magnetic_order": "antiferromagnetic"}, "notes_on_the_results": {"notes": ["With 2% less and more volume (steps of 0.02 in ln V), and the shape and atoms relaxed, in the same magnetic order, the pressure changes by +3.90 and −3.63 GPa, which is a bulk modulus of 188 GPa. Each 1% of volume changes a by 0.28% and c by 0.45%.", "The integral of the spin density's size, which is 0.19 μB per atom, changes by −5.37% when squeezed and by +5.03% when stretched, so d ln m/d ln V is 2.60."]}, "run_times": {"this_property": ["r²SCAN relaxation in a fixed cell, 6 runs (12 atoms, 960 k-points, spin-polarised): from 13 s (1 step) to 19 s (3 steps) on 16 vCPUs (AMD EPYC), summing to 92 s."]}}